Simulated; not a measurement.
{"property": "adsorption energy", "adsorbate": "ZnEt2", "adsorbate_name": "diethylzinc", "adsorbate_formula": "C4H10Zn", "surface": "bare anatase TiO₂(101)", "series": ["Adsorption of ZnEt2 on bare oxides, changing the oxide", "Adsorption of ZnEt2 on bare TiO₂ and SrTiO₃, changing the form and face"], "definition": "The energy of the slab with one adsorbate, less those of the relaxed clean slab and the free adsorbate, so that a negative one means binding. It has no zero-point, thermal or spin–orbit term.", "method": "Plane-wave PAW DFT, with a dipole correction and Gaussian smearing of 0.01 eV, extrapolated to none. r²SCAN+rVV10 relaxed the slabs at a cutoff of 570 eV with the Γ point. rev-vdW-DF2, RPBE-D3, HSE06-D3 and ωB97M-V are self-consistent single points on those structures, at 510 eV (570 for ωB97M-V). D3 is the dftd3 library's, with zero damping for RPBE and Becke–Johnson damping for HSE06. The free adsorbate is in a box, at Γ, relaxed from a conformer that the learned potential OrbMol chose. The DFT code's cutoffs are the middle of a smooth edge, and its single points have its search for lower electronic states. The slab's runs have no spin, and that with the adsorbate was tested for a magnetic state.", "slab": "The slab was cut from the bulk crystal, with 4 corrugated layers, of which the lowest is held. Its back is bare and relaxed. Its pattern was then repeated in a wider cell. Its cell has 160 O and 80 Ti, and one adsorbate on one side, which is 0.52 per nm².", "search": "The learned potential PET-MAD with D3 and another learned potential proposed poses from 240 starts and 48 further moves. DFT took a few steps in 10 trials, and went on to relax 4. The search was for the whole molecule, and didn't look for its reactions, whose products may lie much lower. Starts were put in contact, so a barrier may lie between the gas and a structure here.", "known_errors": "Against 25 measured energies of small molecules on bare MgO, TiO₂ and ZnO, r²SCAN+rVV10 passed our check. It missed them by 0.12 eV on average (20% of their mean), always binding too strongly, and changes between like cases by 0.08 eV (23%). The other methods' errors in the energies were 9% in rev-vdW-DF2, 17% in RPBE-D3, 24% in HSE06-D3 and 19% in ωB97M-V. None of those adsorbates had Zn, so this case counts as unchecked. In 76 adsorptions of molecules on silicon and, less often, its oxide and nitride, mostly weak ones, the mean differences from our values corrected to CCSD(T) were 8% (0.05 eV) for r²SCAN+rVV10, 10% for rev-vdW-DF2, 12% for ωB97M-V, 15% for RPBE-D3 and 17% for HSE06-D3. In 70 random cases, two searches that were at least as thorough as this one differed by over 0.05 eV in five (by up to 1.2 eV, or about 50%), and in a sixth only one of them found a minimum with the molecule whole. So a lower structure is missed in a few per cent or more. In 25 cases, 1.3 to 2 times the area moved the energy by 0.02 eV on average (1%), and 0.19 at most. In 27 cases on nine crystalline faces, a slab half as thick again moved it by 0.01 eV on average (1%) and 0.08 at most, but on rutile TiO₂(110) the thickness moved it by up to 0.3 eV (12%).", "adsorption_energy_eV": {"r²SCAN+rVV10": -1.02, "rev-vdW-DF2": -0.67, "RPBE-D3": -0.74, "HSE06-D3": -1.09, "ωB97M-V": -0.93}, "agreement": "The 5 functionals agree on the sign. They span 0.42 eV, or 41% of r²SCAN+rVV10's value.", "log10_of_the_desorption_rate_per_s": {"about": "Only an estimate, which takes the binding energy for the barrier. Its prefactor of 1e16 per second is assumed, and could be off by two or three powers of ten. Each 0.1 eV of error in the energy is about another, and r²SCAN+rVV10 mostly binds too strongly, so the true rate is probably higher, and may lie outside the range. A reaction may come first.", "150 °C": {"r²SCAN+rVV10": 4, "range_over_the_functionals": [3, 8]}, "300 °C": {"r²SCAN+rVV10": 7, "range_over_the_functionals": [6, 10]}}, "in_r²SCAN+rVV10": {"geometry": {"about": "A bond here is a distance within 0.4 Å of the sum of two covalent radii, or 0.3 Å with H.", "binding": "Its Zn is bonded to 1 O of the surface; 1 of its C is bonded to 1 Ti of the surface.", "bonds_to_the_surface": {"adsorbate Zn (which had bonds to 2 C) to surface O (which had bonds to 2 Ti)": {"ang": [2.08], "bond_index_ICOBI": [0.09]}, "adsorbate C (which had bonds to 1 C, 2 H and 1 Zn) to surface Ti (which had bonds to 5 O)": {"ang": [2.58], "bond_index_ICOBI": [0.27]}}, "height_of_its_lowest_C_over_the_outermost_O_ang": 1.71, "its_most_changed_bonds_free_and_adsorbed_ang": {"Zn–C": [[1.93, 2.015], [1.93, 1.942]]}, "angles_free_and_adsorbed_deg": {"at its bonded Zn": [[179.8], [150.0]]}, "largest_move_in_the_slab_but_for_H_ang": {"Ti": 0.14}, "shortest_distance_to_its_periodic_images_ang": 8.91}, "parts_of_the_energy_eV": {"straining_the_slab": 0.26, "straining_the_adsorbate": 0.42, "joining_the_two_in_those_shapes": -1.7}, "rVV10's_term_within_the_whole_eV": -0.45, "bader_charges_e": {"net_on_the_adsorbate's_atoms": 0.12, "at_its_closest_bonds_before_and_after": {"adsorbate Zn (which had bonds to 2 C)": [0.78, 0.91], "surface O (which had bonds to 2 Ti)": [-1.04, -1.14], "adsorbate C (which had bonds to 1 C, 2 H and 1 Zn)": [-0.31, -0.41], "surface Ti (which had bonds to 5 O)": [2.3, 2.3]}}, "dipole_of_the_free_adsorbate_debye": 0.04, "shift_of_the_vacuum_level_on_adsorption_eV": -0.18, "other_relaxed_structures": [{"binding": "Its H is near enough to the surface's Ti for a long or partial bond.", "closest_bonds": ["adsorbate H (which had bonds to 1 C) to surface Ti (which had bonds to 5 O), 2.21 Å"], "energy_from_the_same_zero_eV": -1.02}], "structure": {"about": "In Å, from the slab's nearest atom, with z along the outward normal.", "cell_ang": [[15.273, 0.0, 0.0], [-6.36, 12.664, 0.0], [0.0, 0.0, 37.0]], "adsorbate": ["Zn -1.07 0.02 1.78", "C -0.76 -2.71 2.49", "C -1.75 -1.87 1.68", "H -1.13 -3.73 2.65", "H 0.21 -2.79 1.99", "H -0.57 -2.28 3.47", "H -2.68 -1.73 2.24", "H -2.13 -2.49 0.84", "C 0.09 2.70 2.09", "C -0.72 1.62 2.82", "H -0.48 3.05 1.22", "H 0.27 3.58 2.72", "H 1.06 2.33 1.76", "H -0.19 1.32 3.73", "H -1.68 2.03 3.15"], "nearest_atoms_of_the_slab": ["O 0.00 0.00 0.00", "Ti -1.16 -1.28 -0.77", "O -2.43 -2.67 -1.49", "O -0.85 4.71 -0.70", "O -0.07 -2.90 -0.70", "Ti 0.90 3.81 -0.87", "O 1.98 2.18 -0.72", "O -2.85 2.45 -0.04", "O -0.41 2.37 -1.45", "O -2.89 -0.34 -0.71", "O -2.11 -5.10 -0.05", "O -4.88 -2.59 -0.05", "Ti -1.30 -4.25 -1.48", "Ti -2.07 3.34 -1.45", "Ti -4.11 -1.71 -1.47", "O 2.72 -2.60 -0.03", "O 1.97 5.01 -0.01", "Ti 1.67 -3.79 -0.91", "Ti 0.74 0.82 -1.48"]}}, "orbital_levels_from_the_vacuum_eV": {"about": "A thin slab's edges differ from a thick crystal's, and may be those of either face. An empty level within 1.2 eV of the vacuum is left out.", "r²SCAN+rVV10": {"clean_slab_over_the_whole_zone": {"highest_filled": -7.74, "lowest_empty": -5.0}, "free_adsorbate": {"highest_filled": -5.64}, "with_the_adsorbate_on_the_mesh": {"highest_filled": -6.11, "lowest_empty": -4.82, "shares_of_those_on_the_adsorbate": [0.91, 0.0]}}, "HSE06": {"clean_slab_over_the_whole_zone": {"highest_filled": -8.47, "lowest_empty": -4.59}, "free_adsorbate": {"highest_filled": -6.17}, "with_the_adsorbate_on_the_mesh": {"highest_filled": -6.59, "lowest_empty": -4.45, "shares_of_those_on_the_adsorbate": [0.93, 0.0]}}}, "runs_below": "They are those on the slab with its adsorbate, and any that ran out of memory. The references' had like inputs, and are left out with their warnings. The first steps were stopped after six on purpose, which the DFT code can call a failure.", "run_times": ["run in the DFT code that needed more memory, 9 runs: 34 to 563 s each on 8 vCPUs (AMD EPYC).", "relaxations with a learned potential, and not DFT (255 atoms): 66 s on one shared H100.", "search for poses with the learned potential PET-MAD-S 1.6.0 and D3 (255 atoms): 3,195 s on 16 vCPUs (Intel Xeon).", "r²SCAN+rVV10 first steps from several poses in the DFT code, 3 runs (255 atoms): 453 to 1,037 s each on 16 vCPUs (AMD EPYC).", "r²SCAN+rVV10 relaxation, 4 runs (255 atoms): 257 to 680 s each on 16 vCPUs (AMD EPYC).", "r²SCAN+rVV10 single point, 2 runs (255 atoms): 632 to 710 s each on 16 vCPUs (AMD EPYC).", "rev-vdW-DF2 and RPBE single points (255 atoms): 259 s on 8 vCPUs (AMD EPYC).", "HSE06 single point (255 atoms): 38 s on one H100.", "ωB97M-V single point (255 atoms): 82 s on one H200."]}